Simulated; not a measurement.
{"formula": "NpI3", "space_group": "Cmcm", "property": "a calculation that gave no result", "of": {"calculation": "a slab", "settings": {"faces": 3, "most_electrons": 3000, "hybrid_electrons": 1650, "states": true, "thickness": 12, "hybrid": true}, "face": "(0 4 1)", "cut": "2 of 2"}, "method": {"name": "a slab, for the crystal as relaxed in r²SCAN+rVV10", "program": "dft"}, "notes": ["The remaining notes are on the crystal's structure and ground state.", "A partly filled 5f shell has several states in r²SCAN, and a calculation can end in one that is up to 0.1 eV per atom above the lowest, with another gap and another ranking of the magnetic orders.", "The ground state's moments on neptunium are the spins alone, without the orbital moments that spin–orbit coupling brings. The real moments on neptunium, and their order, may be quite different, or they may vanish.", "r²SCAN puts the filled 5f levels of neptunium too high and the empty ones too low, so the real gap may be much wider than r²SCAN's, as it was by 1.5 to 2 eV in our tests of three dioxides.", "With spin–orbit coupling a gap in r²SCAN+rVV10 is usually too narrow, so it needn't be nearer the real one than the gap without.", "r²SCAN+rVV10 can choose the wrong magnetic order, or give one to a crystal that really has none."], "caution": "The crystal's structure or ground state is in some doubt; see the notes after the results.", "structure": {"cell": {"a": 4.316, "b": 14.059, "c": 9.961}, "sites": [["Np", "4c", 0, 0.2406, 0.25], ["I", "4c", 0, 0.5789, 0.25], ["I", "8f", 0, 0.146, 0.5659]], "relaxed_in": "r²SCAN+rVV10", "starting_structure": "a calculated one from the Materials Project"}, "ground_state": {"method": "r²SCAN+rVV10", "program": "dft", "energy_above_hull_meV_per_atom": 0, "magnetic_order": "antiferromagnetic"}, "notes_on_the_results": {"notes": ["The slab of (0 4 1) gave no values. A run needed more time or memory than it was given.", "The remaining notes are on the crystal's structure and ground state.", "In its magnetic order, a distortion strains the crystal by up to 0.2% and shifts atoms by up to 0.01 Å, which is averaged out in the structure that is given.", "The ground state's band edges weren't searched for again with spin–orbit coupling, so its gap with that may be too wide."]}, "run_times": {"this_calculation": ["The learned potential PET-OMat, first guess at the structure, which DFT may not use (16 atoms): 7 s on 4 vCPUs (Intel Xeon).", "The learned potential PET-OMat, screening and relaxations of candidate slabs, 3 runs (at most 96 atoms): from 30 s (1 face) to 3.7 min (13 faces) on 16 vCPUs, summing to 5.7 min.", "r²SCAN+rVV10 relaxation in a fixed cell, 6 runs (spin-polarised, cell with vacuum): from 6.4 min (16 atoms, 16 k-points, 4 steps) to 42 min (48 atoms, 4 k-points, 4 steps) on 16 vCPUs, summing to 2.0 h.", "r²SCAN+rVV10 single point, 11 runs (spin-polarised): from 95 s (16 atoms, 30 k-points) to 21 min (48 atoms, 10 k-points, cell with vacuum) on 16 vCPUs (Intel Xeon), summing to 1.9 h.", "r²SCAN+rVV10 single point (16 atoms, 9 k-points, spin-polarised, cell with vacuum): 14 min on 4 vCPUs (Intel Xeon).", "r²SCAN+rVV10 single point with band energies, 4 runs (spin-polarised): from 68 s (16 atoms, 15 k-points, bands at 1 k-point) to 40 min (48 atoms, 10 k-points, bands at 15 k-points, cell with vacuum) on 16 vCPUs (Intel Xeon), summing to 97 min.", "HSE06 single point with band energies (16 atoms, 15 k-points, bands at 3 k-points, spin-polarised): 24 min on 16 vCPUs (AMD EPYC).", "HSE06 single point with band energies (16 atoms, 15 k-points, bands at 3 k-points, spin-polarised): 8.7 min on 32 vCPUs (AMD EPYC).", "PBEsol+U single point, 2 runs (16 atoms, 12 k-points, spin-polarised): 22 to 88 s each on 4 vCPUs (AMD EPYC).", "PBEsol+U single point (16 atoms, 12 k-points, spin-polarised): 73 s on 16 vCPUs (AMD EPYC).", "PBEsol+U search for the lowest filling of the orbitals (16 atoms, 12 k-points, spin-polarised, light settings): 11 min on 4 vCPUs (AMD EPYC).", "HSE06 single point, with its SCF unconverged, 3 runs (spin-polarised, cell with vacuum): from 6.9 min (16 atoms, 9 k-points) to 27 min (32 atoms, 3 k-points) on 16 vCPUs, summing to 43 min.", "HSE06 single point, with its SCF unconverged (32 atoms, 3 k-points, spin-polarised, cell with vacuum): 11 min on 32 vCPUs (Intel Xeon).", "HSE06 single point (16 atoms, 9 k-points, spin-polarised, cell with vacuum): 51 min on 16 vCPUs (AMD EPYC).", "HSE06 single point (32 atoms, 3 k-points, spin-polarised, cell with vacuum): 3.3 h on 32 vCPUs (Intel Xeon).", "r²SCAN+rVV10 relaxation in a fixed cell, with its SCF unconverged (32 atoms, 4 k-points, spin-polarised, cell with vacuum): 23 min on 16 vCPUs (Intel Xeon).", "r²SCAN+rVV10 relaxation in a fixed cell, unfinished (32 atoms, 4 k-points, spin-polarised, cell with vacuum): 6.0 h on 16 vCPUs (Intel Xeon).", "Together these used 344 vCPU-hours."]}}